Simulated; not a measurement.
{"formula": "Ti2O", "space_group": "Pnnm", "property": "optical response and colour of a metal", "method": {"name": "r²SCAN", "program": "dft", "known_error": "In our tests on 21 metals, its reflectance near 633 nm missed the measured one by 4 percentage points in the median, but by 19 to 28 in copper, TiN and AuAl₂, and in an earlier test by 38 in VN."}, "notes": ["The spectrum is that of independent particles, without local fields or spin–orbit coupling. The free electrons' damping isn't calculated, but taken as 0.1 eV. The transitions between bands are smeared by 0.1 eV, and their lifetimes, which would smooth peaks and dips, are left out.", "A reflectance is a flat surface's at normal incidence, and the colour is that of its mirror reflection in daylight. They and ε are means over polarisations. The film is free-standing and has that mean ε, and the sunlight is AM1.5G. The sphere is far smaller than the wavelength, and a value for a range is a mean over photon energy.", "The lowest plasmon is taken as the first energy at which ε₁ rises through zero with an ε₂ under 2, or under 5 if that zero is sharp. The strongest peak of energy loss can lie far higher."], "values": {"unscreened_plasma_energy_of_free_electrons_eV": 2.38, "least_unscreened_plasma_energy_over_polarisations_eV": 1.47, "polarisation_of_plasmon_and_onset": "along a", "lowest_plasmon_eV": 6.83, "interband_onset_eV": null, "reflectance_percent": {"450 nm": 50, "550 nm": 53, "633 nm": 51, "650 nm": 51}, "permittivity_at_633_nm": {"ε1": 8.0, "ε2": 22}, "interband_ε2": {"0.5 eV": 33, "0.75 eV": 33, "1 eV": 29, "1.25 eV": 27, "1.5 eV": 24, "2 eV": 22, "3 eV": 16, "5 eV": 6.6}, "colour_CIELAB": {"L*": 77, "a*": 0, "b*": 3, "C*": 3}, "sunlight_absorbed_by_an_opaque_piece_percent": 47, "daylight_through_a_10_nm_film_percent": 21, "width_of_hyperbolic_range_eV": 0.0, "absorption_of_a_small_sphere_in_water_um2_per_um3": {"400 to 700 nm": 12, "700 to 1350 nm": 4.4}, "mean_interband_ε2_from_800_to_2500_nm": 29}, "structure": {"cell": {"a": 4.76, "b": 5.108, "c": 8.936}, "sites": [["Ti", "4g", 0.2712, 0.3246, 0], ["Ti", "8h", 0.2439, 0.3364, 0.3299], ["O", "2a", 0, 0, 0], ["O", "4f", 0, 0.5, 0.1578]], "relaxed_in": "r²SCAN", "starting_structure": "a guess, made by putting other elements into another crystal's structure, and relaxing or resizing it with learned potentials"}, "ground_state": {"method": "r²SCAN", "program": "dft", "energy_above_hull_meV_per_atom": 0, "magnetic_order": "none"}, "notes_on_the_results": {"notes": ["The free electrons' plasma energy is 2.38 eV (3.3 along a, 2.1 along b and 1.5 along c). The plasmon is given for light polarised along a, where the crystal conducts best. That polarisation's ε₁ first rises through zero at 0.45 eV, but with an ε₂ of 52 that is too damped to count as a plasmon. The lowest zero that is sharp, or has little loss, is the plasmon at 6.83 eV. By axis, the lowest plasmons are: 6.83 eV (a zero at 0.45 eV is too damped) along a, none under 8 eV (a zero at 0.30 eV is too damped) along b and 7.25 eV (a zero at 0.13 eV is too damped) along c.", "For light polarised along a, the ε₂ of the transitions between bands is already over 1 at 0.3 eV, the lowest energy that is looked at, so no onset is given. A clear window, in which it stays under 1 just above the plasmon, is looked for only where the plasmon lies under 5 eV.", "At 633 nm, depending on the polarisation, it reflects 51% along a, 50% along b and 53% along c, a contrast of 2 points by the unrounded values.", "The absorption of a small sphere of it in water has no strong, clear peak between 0.5 and 5 eV, but rises to 75 μm² per μm³ by 5 eV. The sphere's plasmon needs ε₁ near −3.5 and a small ε₂.", "From 6.83 eV to 7.53 eV, ε₁ is negative for one polarisation and positive for another, and that is the widest of several such stretches. But to count as hyperbolic it has to be larger in size than ε₂ in both, and no such range is 0.05 eV wide. Within that stretch it comes nearest at 6.97 eV, where ε is 0.38 + 1.4i along a, −0.65 + 2.4i along b and −0.15 + 2.0i along c."]}, "run_times": {"this_property": ["r²SCAN single point with independent-particle optics (18 atoms, 280 k-points, 140-point k-mesh for the optics, 222 bands, k·p interpolation between the k-points): 50 s on 16 vCPUs (AMD EPYC)."]}}